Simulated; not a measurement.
{"formula": "AlCrSe3", "space_group": "Cmc2_1", "property": "band gap", "method": {"name": "HSE06, without phonons or spin–orbit coupling", "program": "dft", "known_error": "In our tests on 44 magnetic insulators of 3d metals, HSE06 missed the measured gap, mostly an edge of absorption, by 0.7 eV on average, and was usually too wide."}, "notes": ["The least direct gap is taken within one spin.", "HSE06's band edges were sought on its k-mesh, at points where the ground state's bands lie at or near their edges, and where its own levels pointed to a narrower gap. So a place that symmetry doesn't fix is usually taken from those bands, and is only rough.", "HSE06 can open a false gap in a magnetic chalcogenide, pnictide or intermetallic compound of V, Cr, Fe, Co or Ni that is really a metal, or make a real gap far too wide: in one of our tests three times the measured one.", "Coordinates of k are in the reciprocal axes of the conventional cell.", "The remaining notes are on the crystal's structure and ground state.", "r²SCAN+rVV10 can choose the wrong magnetic order, or give one to a crystal that really has none."], "caution": "The crystal's structure or ground state is in some doubt; see the notes after the results.", "structure": {"cell": {"a": 3.771, "b": 19.368, "c": 6.14}, "sites": [["Al", "4a", 0, 0.1205, 0], ["Cr", "4a", 0, 0.329, 0.0694], ["Se", "4a", 0, 0.1082, 0.38], ["Se", "4a", 0, 0.2272, 0.7981], ["Se", "4a", 0, 0.4337, 0.3329]], "relaxed_in": "r²SCAN+rVV10", "starting_structure": "a calculated one, made by putting other elements into a structure from the Materials Project or the Crystallography Open Database and relaxing it with the learned potential PET-OMat"}, "values": {"band_gap_eV": 1.24, "gap_type": "indirect", "valence_top_at": "Γ", "conduction_bottom_at": "near k = (0.37, 1, 0)", "least_direct_gap_eV": 1.63, "least_direct_gap_at": "Γ"}, "ground_state": {"method": "r²SCAN+rVV10", "program": "dft", "energy_above_hull_meV_per_atom": 18, "band_gap_eV": 0.84, "magnetic_order": "ferromagnetic", "kind_of_order_is_decided_in_this_method": false}, "notes_on_the_results": {"notes": ["Both edges belong to the majority spin.", "The remaining notes are on the crystal's structure and ground state.", "The crystal lies 18 meV per atom above another structure of this formula, one built by analogy with a form of GaCrSe₃, in space group Pnma.", "The magnetic order is undecided, since the lowest states are too close to rank with confidence.", "The gap depends on the order: in r²SCAN+rVV10 and on the same k-points, another state, with opposed spins and no net moment, has a gap that is 0.36 eV wider."]}, "run_times": {"this_property": ["HSE06 single point with band energies, 2 runs (10 atoms, 36 k-points, bands at 7 k-points, spin-polarised): 27 to 35 s each on 16 vCPUs (AMD EPYC).", "PBEsol+U single point, 6 runs (10 atoms, 36 k-points, spin-polarised): 8 to 17 s each on 4 vCPUs, summing to 80 s.", "PBEsol+U search for the lowest filling of the orbitals (10 atoms, 36 k-points, spin-polarised, light settings): 16 s on 4 vCPUs (AMD EPYC 9R45).", "Together these used 23 vCPU-minutes."]}}